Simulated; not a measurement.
{"subject": "Diffusion of one Rh adatom on bare GaAs(110)", "series": ["Adatoms on bare GaAs(110), in which the adatom changes", "Rh adatoms on bare faces of compounds and semiconductors, in which the substrate changes"], "substrate": "The cell has Ga₃₀As₃₀ and one adatom, in 11.98 × 11.30 Å at 90°, and is 24.0 Å high. The slab was cut from the bulk crystal, with 5 atomic layers and a bare, relaxed back. The lowest 2 are held. Its lattice constants are r²SCAN+rVV10's. The clean slab was relaxed in each semilocal method, also from one random shake, which found nothing lower by over 0.02 eV.", "method": {"r²SCAN+rVV10": "Plane-wave PAW in the DFT code, with a cutoff of 450 eV (the middle of a smooth one), 2 × 2 k-points shifted off Γ, Gaussian smearing of 0.01 eV extrapolated to zero, and a dipole correction. Spin is collinear, with a free moment. Each site and saddle is converged to 0.03 eV/Å on DFT's own forces, and each saddle's DFT curvature along its path is negative or nearly zero, unless a doubt says otherwise. Forces had an SCF tolerance of 1e-6 eV an atom, which is looser than the default. Each energy had the default, and the program's search for lower electronic states.", "rev-vdW-DF2": "Converged in the same way in the same cell, with a cutoff of 420 eV. Its points began at r²SCAN+rVV10's, and it had no search of its own for other sites or paths.", "PBEsol": "Converged in the same way in the same cell, with a cutoff of 420 eV. Its points began at r²SCAN+rVV10's, and it had no search of its own for other sites or paths.", "HSE06+D3(BJ)": "Single points on r²SCAN+rVV10's structures, at 420 eV, with the search for lower electronic states. D3 has its published weights, under which its coefficients can jump along a path, so the barriers are HSE06's without it. Only each route's highest saddle was repeated.", "search": "The learned potential PET-MAD-S v1.6.0, corrected to this case's 57 r²SCAN+rVV10 points, proposed the structures. From 16 unlike places it found 6 sites and traced 15 paths between sites. Exchange with the surface's atoms isn't covered. Every energy here is DFT's, but which sites a saddle joins, and the stability of each point in other directions, rest on that corrected potential. Its last rounds also let routes stop at minima beneath the surface that lie above the lowest site, and those then count among its sites.", "left_out": "The energies have no zero-point or thermal part, and no spin–orbit coupling. The cell is neutral, and the surface has no defects but those named."}, "known_errors": ["Against 87 measured barriers on flat faces, mostly of metals, r²SCAN+rVV10's median error is 26% (0.08 eV), more often too high than too low, which misses our mark of 20%. Between cases that share an adatom or a substrate and differ by over 0.1 eV, it has the right order in 169 of 186 pairs, with a mean error of 47% of the mean difference. The measurements have errors too, and those of different laboratories sometimes differ severalfold. Only 9 of them aren't on metals (Ge(001), Si(001), TiO2(110), graphene), and there the median error is 31% (0.09 eV), or 26% in PBEsol.", "Against 26 measured adsorption energies of metal atoms, nearly all on metals, r²SCAN+rVV10's median error is 26% (0.53 eV; always guessing the measured median gives 15%), and it binds too strongly in 21. That misses our mark of 10%.", "A harder search from other starts, begun on another potential, was made for 19 random cases of this sort (4 slower ones, on the less symmetric faces above all, had not ended, and may do worse). It changed 1 of 18 barriers by over 0.03 eV (+0.12 eV), and 3 more had a value in only one of the searches. Rearranged structures are only met by chance, and it met one over 0.1 eV below the usual search's lowest in 4 of those cases. In one its lowest site was 0.1 eV (3%) lower.", "Thicker or wider slabs of this sort weren't tried with an adatom."], "meanings": "An adsorption energy is from the clean slab and the free atom, and is negative where the atom binds. A barrier for hopping is the highest saddle on the lowest route that was found from the adatom's lowest site to a copy of it, less that site's energy. A structure counts as rearranged, and not as a site, if an atom of the slab has left its place, or if the adatom lies over 2 Å below where it would touch the slab from above (by covalent radii).", "energies_eV": {"barrier for hopping, in the easiest direction": {"r²SCAN+rVV10": 0.851, "rev-vdW-DF2": 0.863, "PBEsol": 1.01, "HSE06": 0.776}, "barrier for hopping, in any other direction": {"r²SCAN+rVV10": 1.234, "rev-vdW-DF2": 1.066, "PBEsol": 1.086, "HSE06": 1.31}, "adsorption energy": {"r²SCAN+rVV10": -4.508, "rev-vdW-DF2": -4.826, "PBEsol": -5.542, "HSE06+D3(BJ)": -4.177}}, "agreement_between_methods": ["The barrier for hopping spans 0.234 eV among these 4 methods, or 27% of their mean size.", "The adsorption energy spans 1.365 eV among these 4 methods, or 29% of their mean size.", "They agree on the sign of each energy that more than one of them gives."], "rates_per_second": {"about": "At 25, 100, 250 and 400 °C, for crossing one copy of that saddle from the site that its barrier counts from, by transition-state theory with no tunnelling or recrossing. Every method takes r²SCAN+rVV10's prefactors, which treat the adatom alone, on a held slab, as a quantum harmonic oscillator. The prefactors haven't been checked against measurements, and an error of 0.1 eV in a barrier changes a rate 49-fold at 25 °C and 5.6-fold at 400 °C.", "hopping, in the easiest direction": {"prefactor": "2.0e12, 2.1e12, 2.1e12, 2.1e12 (from vibrations of 3.2, 3.6 and 4.0 THz at the site, and 4.2 and 5.3 THz across the saddle)", "r²SCAN+rVV10": "8.4e-3, 6.6e0, 1.3e4, 8.8e5", "rev-vdW-DF2": "5.3e-3, 4.5e0, 1.0e4, 7.1e5", "PBEsol": "1.7e-5, 4.7e-2, 3.8e2, 5.7e4", "HSE06": "1.6e-1, 6.8e1, 6.9e4, 3.2e6", "fastest_over_slowest": "9.0e3, 1.4e3, 1.8e2, 56"}, "hopping, in any other direction": {"prefactor": "1.6e12, 1.6e12, 1.6e12, 1.6e12 (from vibrations of 3.2, 3.6 and 4.0 THz at the site, and 4.9 and 5.9 THz across the saddle)", "r²SCAN+rVV10": "2.1e-9, 3.4e-5, 2.0e0, 9.1e2", "rev-vdW-DF2": "1.5e-6, 6.3e-3, 8.5e1, 1.7e4", "PBEsol": "6.8e-7, 3.4e-3, 5.4e1, 1.2e4", "HSE06": "1.1e-10, 3.2e-6, 3.8e-1, 2.5e2", "fastest_over_slowest": "1.3e4, 2.0e3, 2.2e2, 67"}}, "routes_in_r²SCAN+rVV10": {"barrier for hopping, in the easiest direction": "The route runs along the [1-10] chains. On the corrected potential the route has 2 moves, of 2.7 and 2.7 Å, and advances by (4.0, 0.0) Å. It stops at a minimum beneath the surface. ", "barrier for hopping, in any other direction": "The route runs across the [1-10] chains. On the corrected potential the route has 4 moves, of 1.2, 1.3, 3.2 and 2.7 Å, and advances by (0.0, 5.6) Å. It stops at a minimum beneath the surface. "}, "sites_and_saddles_in_r²SCAN+rVV10": {"lowest site": {"nearest_neighbours_A": "2 Ga at 2.48, 1 Ga at 2.55, 2 As at 2.70, 2 As at 2.72", "height_over_the_clean_slab's_outermost_atom_A": -0.51, "most_displaced_atom_of_the_slab": "Ga, by 0.27 Å", "adatom's_Bader_charge_e": -0.24, "adatom's_Hirshfeld_moment_muB": 0.59, "cell's_moment_muB": 1.0, "highest_filled_and_lowest_empty_level_at_the_sampled_k_points_from_the_vacuum_eV": {"r²SCAN+rVV10": [-5.09, -4.43], "HSE06+D3(BJ)": [-5.26, -3.95]}, "atoms_around_the_adatom_A": "Rh 0.00 0.00 0.00; Ga 2.06 1.38 0.03; Ga -2.06 1.38 0.03; Ga 0.00 -1.71 -1.89; As 0.00 -2.66 0.44; As 0.00 2.65 0.52; As -2.01 -0.28 -1.81; As 2.01 -0.28 -1.81"}, "saddle of the hop in the easiest direction": {"energy_over_the_lowest_site_eV": 0.851, "nearest_neighbours_A": "1 Ga at 2.43, 1 As at 2.45, 1 Ga at 2.48, 1 As at 2.48", "height_over_the_clean_slab's_outermost_atom_A": -0.25, "most_displaced_atom_of_the_slab": "Ga, by 0.27 Å", "adatom's_Bader_charge_e": -0.16, "adatom's_Hirshfeld_moment_muB": 0.79, "cell's_moment_muB": 1.0, "highest_filled_and_lowest_empty_level_at_the_sampled_k_points_from_the_vacuum_eV": {"r²SCAN+rVV10": [-5.16, -4.56], "HSE06+D3(BJ)": [-5.4, -3.94]}, "adatom's_rough_share_of_the_motion_along_the_path": 0.68, "atoms_around_the_adatom_A": "Rh 0.00 0.00 0.00; Ga -1.08 -0.86 -2.00; As 1.04 0.51 -2.17; Ga 1.10 2.21 -0.28; As -1.03 -2.21 0.45; Ga 0.97 -3.29 -0.36; As 2.93 -1.99 0.23; As -0.97 3.47 0.25; Ga 3.01 -0.88 -1.98; As -3.06 0.56 -2.04; Ga -2.99 2.35 -0.42"}, "saddle of the hop in another direction": {"energy_over_the_lowest_site_eV": 1.234, "place": "beneath the surface", "nearest_neighbours_A": "2 Ga at 2.37, 1 Ga at 2.42, 1 As at 2.42, 2 As at 2.68", "height_over_the_clean_slab's_outermost_atom_A": -1.71, "most_displaced_atom_of_the_slab": "Ga, by 0.49 Å", "adatom's_Bader_charge_e": -0.37, "adatom's_Hirshfeld_moment_muB": 0.37, "cell's_moment_muB": 1.0, "highest_filled_and_lowest_empty_level_at_the_sampled_k_points_from_the_vacuum_eV": {"r²SCAN+rVV10": [-5.12, -4.68], "HSE06+D3(BJ)": [-5.32, -4.34]}, "adatom's_rough_share_of_the_motion_along_the_path": 0.88, "atoms_around_the_adatom_A": "Rh 0.00 0.00 0.00; Ga -2.16 0.84 -0.50; Ga 2.16 0.85 -0.50; Ga 0.00 -2.03 1.32; As 0.00 2.37 -0.50; As -1.89 -0.52 1.82; As 1.90 -0.52 1.82; Ga 0.00 -2.00 -2.43; As -2.03 -0.60 -2.53; As 2.03 -0.60 -2.53; As 0.00 -3.58 -0.52"}, "other site 1, beneath the surface": {"energy_over_the_lowest_site_eV": 0.139, "place": "beneath the surface", "nearest_neighbours_A": "1 As at 2.36, 1 Ga at 2.40, 1 Ga at 2.54, 1 Ga at 2.55, 1 As at 2.65", "height_over_the_clean_slab's_outermost_atom_A": -2.16, "most_displaced_atom_of_the_slab": "Ga, by 0.41 Å", "adatom's_Bader_charge_e": -0.44, "adatom's_Hirshfeld_moment_muB": 0.46, "cell's_moment_muB": 1.0, "highest_filled_and_lowest_empty_level_at_the_sampled_k_points_from_the_vacuum_eV": {"r²SCAN+rVV10": [-5.25, -4.57]}, "atoms_around_the_adatom_A": "Rh 0.00 0.00 0.00; As -0.02 0.80 -2.22; Ga -0.01 2.37 0.38; Ga 2.01 -0.12 1.54; Ga -2.03 -0.12 1.53; As -0.01 0.92 2.48; As 2.00 -2.03 -0.01; As -2.03 -2.03 -0.02; Ga 2.01 -0.59 -2.04; Ga -2.05 -0.59 -2.04; Ga -0.01 -3.45 0.04; As 1.99 3.68 -0.03; As -2.02 3.68 -0.03"}, "other site 2, beneath the surface": {"energy_over_the_lowest_site_eV": 0.377, "place": "beneath the surface", "nearest_neighbours_A": "1 As at 2.31, 2 Ga at 2.41, 1 Ga at 2.53, 2 As at 2.58", "height_over_the_clean_slab's_outermost_atom_A": -0.82, "most_displaced_atom_of_the_slab": "As, by 0.34 Å", "adatom's_Bader_charge_e": -0.41, "adatom's_Hirshfeld_moment_muB": 0.35, "cell's_moment_muB": 1.0, "highest_filled_and_lowest_empty_level_at_the_sampled_k_points_from_the_vacuum_eV": {"r²SCAN+rVV10": [-5.22, -4.58]}, "atoms_around_the_adatom_A": "Rh 0.00 0.00 0.00; As 0.01 1.85 -1.38; Ga -2.03 -0.02 -1.29; Ga 2.04 -0.03 -1.29; Ga 0.00 -2.51 0.27; As -1.95 -1.28 1.11; As 1.96 -1.28 1.10; Ga 0.00 3.59 0.27; As -2.01 -1.27 -3.41; As 2.01 -1.27 -3.41"}}, "clean_surface": {"band_edges_on_a_Γ_centred_2x2_mesh_from_the_vacuum_eV": {"r²SCAN+rVV10": [-5.17, -4.16], "HSE06+D3(BJ)": [-5.33, -4.0]}, "the_same_at_the_k_points_of_the_adatom's_runs,_which_can_miss_the_edges": {"r²SCAN+rVV10": [-5.54, -3.85], "HSE06+D3(BJ)": [-5.7, -3.67]}}, "free_atom": {"moment_muB": {"r²SCAN+rVV10": 3.0, "rev-vdW-DF2": 3.0, "PBEsol": 3.0, "HSE06+D3(BJ)": 3.0}}, "notes_on_the_results": {"doubts": ["At the lowest site the atom lies within the top layers, with six or more of their atoms around it, so it is no ordinary adatom.", "The saddle of the hop in another direction lies beneath the surface."]}, "run_times": ["r²SCAN+rVV10 relaxation of a clean slab (60 atoms): 88 s on 16 vCPUs (AMD EPYC).", "search for sites and paths on the learned potential PET-MAD-S v1.6.0 (61 atoms): 593 s on 8 vCPUs (AMD EPYC).", "r²SCAN+rVV10 single points that steer the search in the DFT code, 13 runs (61 atoms): 95 to 494 s each on 16 vCPUs (AMD EPYC, AMD EPYC 9755, Intel Xeon).", "search for sites and paths on the learned potential PET-MAD-S v1.6.0, corrected to the DFT points so far, 6 runs (61 atoms): 434 to 1,111 s each on 8 vCPUs (AMD EPYC).", "r²SCAN+rVV10 points that settle a minimum, and its search for lower states, in the DFT code, 3 runs (61 atoms): 289 to 595 s each on 16 vCPUs (AMD EPYC, Intel Xeon).", "r²SCAN+rVV10 points that settle a saddle, and its search for lower states, in the DFT code, 4 runs (61 atoms): 379 to 1,005 s each on 16 vCPUs (AMD EPYC, Intel Xeon).", "search for sites and paths on the learned potential PET-MAD-S v1.6.0, corrected to the DFT points so far (61 atoms): 367 s on 16 vCPUs (Intel Xeon).", "r²SCAN+rVV10 single point of a clean slab, with the search for lower states, in the DFT code (60 atoms): 107 s on 16 vCPUs (AMD EPYC).", "r²SCAN+rVV10 states of a free atom in the DFT code (1 atoms): 35 s on 8 vCPUs (AMD EPYC).", "r²SCAN+rVV10 single point of a clean slab, for its band edges, in the DFT code (60 atoms): 7 s on one H200.", "r²SCAN+rVV10 single points for the adatom's vibrations in the DFT code, 3 runs (61 atoms): 228 to 395 s each on 16 vCPUs (AMD EPYC, Intel Xeon).", "rev-vdW-DF2 relaxation of a clean slab, 2 runs (60 atoms): 38 to 86 s each on 16 vCPUs (AMD EPYC, Intel Xeon).", "rev-vdW-DF2 single point of a clean slab, with the search for lower states, in the DFT code (60 atoms): 60 s on 16 vCPUs (AMD EPYC).", "rev-vdW-DF2 states of a free atom in the DFT code (1 atoms): 26 s on 8 vCPUs (AMD EPYC).", "rev-vdW-DF2 points that settle a minimum, and its search for lower states, in the DFT code, 2 runs (61 atoms): 153 to 219 s each on 16 vCPUs (AMD EPYC, Intel Xeon).", "rev-vdW-DF2 points that settle a saddle, and its search for lower states, in the DFT code, 2 runs (61 atoms): 220 to 493 s each on 16 vCPUs (AMD EPYC, Intel Xeon).", "PBEsol relaxation of a clean slab, 2 runs (60 atoms): 19 to 67 s each on 16 vCPUs (AMD EPYC, Intel Xeon).", "PBEsol single point of a clean slab, with the search for lower states, in the DFT code (60 atoms): 86 s on 16 vCPUs (Intel Xeon).", "PBEsol states of a free atom in the DFT code (1 atoms): 15 s on 8 vCPUs (AMD EPYC).", "PBEsol points that settle a minimum, and its search for lower states, in the DFT code, 2 runs (61 atoms): 217 to 322 s each on 16 vCPUs (Intel Xeon, Intel Xeon Platinum 8488C).", "PBEsol points that settle a saddle, and its search for lower states, in the DFT code, 2 runs (61 atoms): 154 to 211 s each on 16 vCPUs (AMD EPYC).", "HSE06+D3(BJ) single point of a clean slab, with the search for lower states, in the DFT code (60 atoms): 33 s on one H200.", "HSE06+D3(BJ) states of a free atom in the DFT code (1 atoms): 34 s on 8 vCPUs (AMD EPYC).", "HSE06+D3(BJ) single point of a clean slab, for its band edges, in the DFT code (60 atoms): 12 s on one H200.", "HSE06+D3(BJ) single points, with the search for lower states, in the DFT code (61 atoms): 137 s on one H100."]}